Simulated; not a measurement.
{"title": "CBr₄(g) → CBr₃* + Br*, at two bonded surface atoms (bare Ga and bare As) on GaAs(111)A-2×2", "sort": "dissociative adsorption", "process": "epitaxy on GaAs from the vapour, or its doping, pretreatment or contamination", "equation": "CBr₄(g) → CBr₃* + Br*", "surface": "GaAs(111)A-2×2: one Ga vacancy in each 2×2 unit. It is clean. The site is two bonded surface atoms (Ga and As), which are bare. In the equation, * marks a group on the surface.", "molecules": ["carbon tetrabromide"], "series": [{"series": "dissociative adsorption, as the face changes (reaction: CBr₄(g) → CBr₃* + Br*; crystal: GaAs; cover of the other sites: none)", "what_changes": "the face", "here": "(111)A-2×2, at two bonded surface atoms (bare Ga and bare As)"}, {"series": "dissociative adsorption, as the reaction changes (crystal: GaAs; face: (111)A-2×2; cover of the other sites: none; at two bonded surface atoms (bare Ga and bare As))", "what_changes": "the reaction", "here": "CBr₄(g) → CBr₃* + Br*"}, {"series": "dissociative adsorption, as the crystal changes (reaction: CBr₄(g) → CBr₃* + Br*; face: (111)A-2×2; cover of the other sites: none; site: two bonded surface atoms)", "what_changes": "the crystal", "here": "GaAs, at two bonded surface atoms (bare Ga and bare As)"}], "method": {"slab": "The slab has 8 atomic layers, and was built at the bulk's r²SCAN+rVV10 lattice constants. Its lowest two layers are held, as is the underside's ending of H on three dangling bonds in four. The top's reconstruction and cover were chosen, and weren't tested against others. For this record DFT relaxed all but the 33 held atoms of the slab's 102 (Ga₄₅As₄₈H₉), in a periodic cell of 13.83 by 13.83 Å at 60° (1.66 nm²) that is 30 Å high.", "dft": "Plane-wave PAW DFT in our DFT code, with a cutoff of 510 eV (around which the plane waves fade out), a 2×2 mesh of k-points shifted from Γ by 0.5 and 0.5 of a step, Gaussian smearing of 0.02 eV and a dipole correction. Each gas is one molecule in a box, at the same cutoff. Structures were converged on r²SCAN+rVV10's own forces, to 0.03 eV/Å unless a doubt says otherwise, by our optimiser, in which a learned potential only chooses the next point. Each energy is then a single point with a search for lower electronic states, magnetic ones included. The values in HSE06-D3(BJ), rev-vdW-DF2 and RPBE are such single points on r²SCAN+rVV10's structures, and not those methods' own minima or saddles. RPBE has no dispersion term, so can put a state that dispersion binds, as it does a large adsorbed molecule, far too high.", "search": "Paths were searched with the potential PET-MAD (PET-MAD-S 1.6, learned from r²SCAN without spin), with D3(BJ) added. From 2 choices of reacting atoms it relaxed 108 poses with the bonds half made, tried to climb from 2 of them to saddles, and drove the bonds from 26 other starts, and found 9 paths, repeats included. The choices were of these sorts: CBr₃ goes to the Ga atom and Br to the As atom; CBr₃ goes to the As atom and Br to the Ga atom. One of the lowest paths was then tried in DFT. Each saddle has a negative curvature in DFT, and was followed down on both sides. A lower path, or another reaction altogether, may exist. Any barrier between the gas and the path's start wasn't searched for in DFT.", "zero_point_terms": "They are harmonic, from the vibrations of 11 atoms at and around the reacting bonds, with all the others held. Each is for r²SCAN+rVV10's own states, and needn't suit a method whose value is between others.", "warnings": "The optimiser's points go through the program's interface for dynamics, which can warn of a trajectory's energy whenever the search jumps to an unrelated structure. A real change of electronic state at a given structure shows against its single point, and is then listed as a doubt."}, "known_errors": ["This sort of step missed our check against measurements. Against 3 measured activation energies of hydrides' and HCl's sticking on Si(001) and Ge(001), with zero-point terms added and the lowest of our mechanisms for each, r²SCAN+rVV10 was off by 0.33 eV on average (98% of their mean size), and too low in each. On the same structures the error was 0.26 eV (77%) in HSE06-D3(BJ), 0.21 eV (62%) in rev-vdW-DF2, 0.19 eV (57%) in RPBE. An apparent activation energy of sticking is only a rough measure of the saddle's energy from the gas.", "In 94 random steps of this kind, a second search with two to four times the tries found a path more than 0.1 eV lower, or one with no barrier, in 6, where barriers averaged 1.0 eV. Six slower ones hadn't ended, and neither search can find a mechanism that wasn't among its routes.", "On our structures, mostly of non-metals, VASP's single points repeated 133 of r²SCAN+rVV10's barriers to 0.008 eV on average (1% of their mean size), and 159 reaction energies to 0.012 eV (1%). A finer k-mesh moved such values by under 0.01 eV on average (under 1%), and by 0.17 eV at most.", "Energies are electronic ones, extrapolated to no smearing, with no zero-point, thermal or entropy terms and no spin–orbit coupling. They hold for this slab and coverage, and the slab's size wasn't varied for this case."], "doubts": ["Some of these results are doubtful; see the notes after them."], "reacting_bonds": {"site_and_mechanism": "CBr₃ goes to the As atom and Br to the Ga atom", "bonds_to_form": ["C103–As13", "Br104–Ga4"], "bonds_to_break": ["C103–Br104"]}, "outcome": "Two saddles were found on the path.", "values": [{"quantity": "barrier", "definition": "The energy of saddle 1 less that of the adsorbed complex. It's the path's largest rise from a minimum to a later saddle. The path itself starts 0.04 eV above the latter, and no barrier between those two was calculated.", "eV": {"r²SCAN+rVV10": 0.26, "HSE06-D3(BJ)": 0.53, "rev-vdW-DF2": 0.21, "RPBE": 0.16}, "agreement": "The slab's 3 methods with dispersion span 0.32 eV, or 123% of r²SCAN+rVV10's value.", "zero_point_term_to_add_eV": {"r²SCAN+rVV10": -0.03}}, {"quantity": "saddle's energy from the gas", "definition": "The energy of saddle 1 less that of the reactants apart. It's negative where the saddle lies below the gas's level.", "eV": {"r²SCAN+rVV10": -0.36, "HSE06-D3(BJ)": -0.27, "rev-vdW-DF2": -0.32, "RPBE": 0.45}, "agreement": "The slab's 3 methods with dispersion agree on the sign, and span 0.09 eV, or 25% of r²SCAN+rVV10's value. RPBE, without dispersion, has the opposite sign to r²SCAN+rVV10.", "zero_point_term_to_add_eV": {"r²SCAN+rVV10": -0.02}}, {"quantity": "reverse barrier, with further reactions", "definition": "The energy of saddle 1 less that of the path's end. It's the largest such rise on the way back from the path's end. It isn't that of the equation as written, since other bonds have changed too (in the path's end, Ga8–Br107 formed, and C103–Br107 parted).", "eV": {"r²SCAN+rVV10": 1.46, "HSE06-D3(BJ)": 1.51, "rev-vdW-DF2": 1.08, "RPBE": 0.92}, "agreement": "The slab's 3 methods with dispersion span 0.43 eV, or 29% of r²SCAN+rVV10's value.", "zero_point_term_to_add_eV": {"r²SCAN+rVV10": -0.01}}, {"quantity": "largest rise", "definition": "Each method's own largest rise from one state to a later one, between the reactants and the products, among the states that it calculated. In r²SCAN+rVV10 it's from the adsorbed complex to saddle 1.", "eV": {"r²SCAN+rVV10": 0.26, "HSE06-D3(BJ)": 0.53, "rev-vdW-DF2": 0.21, "RPBE": 0.45}, "agreement": "The slab's 3 methods with dispersion span 0.32 eV, or 123% of r²SCAN+rVV10's value.", "zero_point_term_to_add_eV": {"r²SCAN+rVV10": -0.03}}, {"quantity": "adsorption energy", "definition": "The energy of the adsorbed complex less that of the reactants apart. It's negative where the gas binds, before it reacts. Only places near the reacting sites were searched.", "eV": {"r²SCAN+rVV10": -0.62, "HSE06-D3(BJ)": -0.8, "rev-vdW-DF2": -0.53, "RPBE": 0.29}, "agreement": "The slab's 3 methods with dispersion agree on the sign, and span 0.27 eV, or 44% of r²SCAN+rVV10's value. RPBE, without dispersion, has the opposite sign to r²SCAN+rVV10.", "zero_point_term_to_add_eV": {"r²SCAN+rVV10": 0.01}}, {"quantity": "reaction energy, with further reactions", "definition": "The energy of the path's end less that of the reactants apart. It's negative where the step releases energy. The product is the minimum in which this path ends, and may not be the lowest. It isn't that of the equation as written, since other bonds have changed too (in the path's end, Ga8–Br107 formed, and C103–Br107 parted).", "eV": {"r²SCAN+rVV10": -1.82, "HSE06-D3(BJ)": -1.79, "rev-vdW-DF2": -1.4, "RPBE": -0.47}, "agreement": "The slab's 3 methods with dispersion agree on the sign, and span 0.42 eV, or 23% of r²SCAN+rVV10's value. RPBE, without dispersion, has the same sign as r²SCAN+rVV10.", "zero_point_term_to_add_eV": {"r²SCAN+rVV10": -0.01}}, {"quantity": "reaction energy to the lowest product found", "definition": "The same equation's energy, to the lowest product of a separate search over sites and conformers, which a learned potential proposed and DFT relaxed. No path to that product was calculated. This case's series take this value. Its route or site, before it relaxed: CBr₃ goes to the Ga atom and Br to the As atom. In it Ga4 is bonded to C103, As17, As14 and As13; As13 is bonded to Br104, Ga3, Ga4 and Ga25; C103 is bonded to Br105, Br106, Br107 and Ga4; Br104 is bonded to As13.", "eV": {"r²SCAN+rVV10": -1.24, "HSE06-D3(BJ)": -1.46, "rev-vdW-DF2": -1.01, "RPBE": 0.02}, "agreement": "The slab's 3 methods with dispersion agree on the sign, and span 0.45 eV, or 36% of r²SCAN+rVV10's value."}], "rate_constants": {"about": "log₁₀ of rates in s⁻¹ over one saddle at one site, by harmonic transition-state theory. Each takes its method's energies, and r²SCAN+rVV10's quantum vibrations of the atoms that the zero-point terms cover, with those under 50 cm⁻¹ raised to that. The spread is that of the methods with dispersion. It isn't the whole error, since tunnelling, other paths, anharmonic motion and the other atoms' entropy are left out. None is given where a barrier is too low for the theory, or from a molecule that the method binds by under 3kT. They haven't been checked against measurements, and aren't rates of growth or etching.", "tables": [{"of": "From the gas over saddle 1. It's for a free site and an ideal gas at 1 Torr, and holds while adsorbed molecules mostly desorb again. None is given where they would mostly fill the site.", "rates": [{"celsius": 400, "log10_per_second": {"r²SCAN+rVV10": 3.8, "HSE06-D3(BJ)": 3.2, "rev-vdW-DF2": 3.5, "RPBE": -2.3}, "spread_in_decades": 0.6}, {"celsius": 550, "log10_per_second": {"r²SCAN+rVV10": 3.5, "HSE06-D3(BJ)": 3.0, "rev-vdW-DF2": 3.2, "RPBE": -1.5}, "spread_in_decades": 0.5}, {"celsius": 700, "log10_per_second": {"r²SCAN+rVV10": 3.3, "HSE06-D3(BJ)": 2.9, "rev-vdW-DF2": 3.1, "RPBE": -0.9}, "spread_in_decades": 0.4}]}, {"of": "From the adsorbed complex over saddle 1. The molecule can desorb instead, so this doesn't rank gases by how readily they react.", "rates": [{"celsius": 400, "log10_per_second": {"r²SCAN+rVV10": 11.2, "HSE06-D3(BJ)": 9.1, "rev-vdW-DF2": 11.5, "RPBE": null}, "spread_in_decades": 2.4}, {"celsius": 550, "log10_per_second": {"r²SCAN+rVV10": 11.5, "HSE06-D3(BJ)": 9.8, "rev-vdW-DF2": 11.8, "RPBE": null}, "spread_in_decades": 2.0}, {"celsius": 700, "log10_per_second": {"r²SCAN+rVV10": 11.7, "HSE06-D3(BJ)": 10.3, "rev-vdW-DF2": 12.0, "RPBE": null}, "spread_in_decades": 1.7}]}]}, "notes": ["Where two minima follow each other on the path, the saddle between them wasn't located. They can differ in conformation or in bonding.", "HSE06-D3(BJ)'s values are less sure, since the program warned of intermediate 2 and saddle 2 (gap may close).", "In HSE06-D3(BJ) the total moment of the path's end doesn't fit the number of electrons, since levels are partly filled over the k-points. A state with a gap may lie lower in that method."], "states": {"about": "All of these are r²SCAN+rVV10's, unless a key names another method. An atom's number is its place in the cell, and a bonded neighbour is any atom within about 1.3 times the sum of the covalent radii, which at a saddle can be a mere contact. Energies count from the surface before the step, with any arriving gas far away. An imaginary wavenumber is from DFT's curvature along a direction that the optimiser's model gave, so its size is a lower limit. Atoms' moments are Hirshfeld's. A slab's gap and edges are those of the whole thin slab at its k-points, surface states and underside included, so they aren't the material's own. Those points omit Γ, so they can overstate even the slab's gap, and serve only to compare states. Where a molecule has no bound empty level, its LUMO is a state of its box. The dipole is the whole cell's, and is positive where its positive end is on top.", "in_order": [{"state": "the surface before the step", "is": "a minimum", "bonded_neighbours_Å": {"Ga4": "As13 2.40, As17 2.40, As14 2.49", "As13": "Ga4 2.40, Ga3 2.40, Ga25 2.50"}, "bader_charges_e": {"Ga4": 0.63, "As13": -0.56}, "gap_eV": {"r²SCAN+rVV10": 1.33, "HSE06-D3(BJ)": 1.68}, "band_edges_from_the_vacuum_eV": {"r²SCAN+rVV10": {"highest_filled": -4.57, "lowest_empty": -3.23}, "HSE06-D3(BJ)": {"highest_filled": -4.68, "lowest_empty": -2.99}}, "dipole_e_Å": 0.04}, {"state": "the arriving gas", "is": "a molecule of CBr₄", "lengths_Å": {"C103–Br104": 1.94}, "bonded_neighbours_Å": {"C103": "Br104 1.94, Br105 1.94, Br107 1.94, Br106 1.94", "Br104": "C103 1.94"}, "bader_charges_e": {"C103": -0.02, "Br104": 0.01}, "homo_lumo_gap_eV": {"r²SCAN+rVV10": 3.76, "HSE06-D3(BJ)": 4.81}}, {"state": "the adsorbed complex", "is": "a minimum off the path, the lowest that was found with the gas whole, which may lie at another site", "energy_eV": -0.62, "lengths_Å": {"C103–Br104": 1.93, "Br107–Ga2": 3.34, "Br105–Ga5": 3.36}, "bonded_neighbours_Å": {"Ga2": "As12 2.40, As11 2.40, As14 2.48", "Ga5": "As18 2.40, As16 2.41, As14 2.48", "C103": "Br104 1.93, Br106 1.95, Br107 1.95, Br105 1.95", "Br104": "C103 1.93", "Br105": "C103 1.95", "Br107": "C103 1.95"}, "bader_charges_e": {"Ga2": 0.65, "Ga5": 0.65, "C103": -0.03, "Br104": 0.01, "Br105": -0.01, "Br107": -0.01, "sum over the atoms from the gas": -0.04}, "gap_eV": {"r²SCAN+rVV10": 0.73, "HSE06-D3(BJ)": 1.33}, "dipole_e_Å": 0.17}, {"state": "the path's start", "is": "a minimum", "energy_eV": -0.58, "lengths_Å": {"C103–As13": 4.14, "Br104–Ga4": 3.02, "C103–Br104": 1.97}}, {"state": "saddle 1", "is": "a saddle", "energy_eV": -0.36, "lengths_Å": {"C103–As13": 4.04, "Br104–Ga4": 2.6, "C103–Br104": 2.3}, "angles_deg": {"Br104–C103–As13": 68, "C103–Br104–Ga4": 110}, "imaginary_wavenumber_per_cm": 166, "bonded_neighbours_Å": {"Ga4": "As13 2.43, As17 2.43, As14 2.51, Br104 2.60", "As13": "Ga3 2.39, Ga4 2.43, Ga25 2.44", "C103": "Br105 1.91, Br107 1.91, Br106 1.95, Br104 2.30", "Br104": "C103 2.30, Ga4 2.60"}, "bader_charges_e": {"Ga4": 0.74, "As13": -0.54, "C103": -0.03, "Br104": -0.28, "sum over the atoms from the gas": -0.3}, "moments_muB": {"cell": 0.16, "C103": 0.18, "Br104": 0.11}, "gap_eV": {"r²SCAN+rVV10": 0.02, "HSE06-D3(BJ)": 0.08}, "dipole_e_Å": -0.04}, {"state": "intermediate 1", "is": "a minimum", "energy_eV": -0.81, "lengths_Å": {"C103–As13": 4.14, "Br104–Ga4": 2.37, "C103–Br104": 3.5}, "other_bonds_since_the_reactants": "Ga3–Br106 formed"}, {"state": "intermediate 2", "is": "a minimum", "energy_eV": -1.03, "lengths_Å": {"C103–As13": 3.28, "Br104–Ga4": 2.34, "C103–Br104": 4.69}, "bonded_neighbours_Å": {"Ga4": "Br104 2.34, As13 2.46, As17 2.48, As14 2.51", "As13": "Ga25 2.42, Ga3 2.43, Ga4 2.46", "C103": "Br105 1.92, Br106 2.18, Br107 2.21", "Br104": "Ga4 2.34"}, "bader_charges_e": {"Ga4": 0.88, "As13": -0.51, "C103": -0.04, "Br104": -0.57, "sum over the atoms from the gas": -1.19}, "gap_eV": {"r²SCAN+rVV10": 0.08, "HSE06-D3(BJ)": 0.09}, "dipole_e_Å": -0.71, "other_bonds_since_the_reactants": "Ga3–Br106 and Ga8–Br107 formed"}, {"state": "saddle 2", "is": "a saddle", "energy_eV": -0.99, "lengths_Å": {"C103–As13": 2.9, "Br104–Ga4": 2.35, "C103–Br104": 4.42}, "angles_deg": {"Br104–C103–As13": 61, "C103–Br104–Ga4": 76}, "imaginary_wavenumber_per_cm": 88, "bonded_neighbours_Å": {"Ga4": "Br104 2.35, As13 2.46, As17 2.47, As14 2.52", "As13": "Ga3 2.43, Ga25 2.43, Ga4 2.46", "C103": "Br105 1.89, Br106 2.12", "Br104": "Ga4 2.35"}, "bader_charges_e": {"Ga4": 0.88, "As13": -0.51, "C103": -0.03, "Br104": -0.57, "sum over the atoms from the gas": -1.25}, "gap_eV": {"r²SCAN+rVV10": 0.06, "HSE06-D3(BJ)": 0.1}, "dipole_e_Å": -0.73, "other_bonds_since_the_reactants": "Ga3–Br106 and Ga8–Br107 formed, and C103–Br107 parted"}, {"state": "the path's end", "is": "a minimum", "energy_eV": -1.82, "lengths_Å": {"C103–As13": 1.97, "Br104–Ga4": 2.34, "C103–Br104": 3.76}, "bonded_neighbours_Å": {"Ga4": "Br104 2.34, As17 2.43, As14 2.48, As13 2.52", "As13": "C103 1.97, Ga3 2.45, Ga4 2.52, Ga25 2.57", "C103": "Br105 1.86, Br106 1.94, As13 1.97", "Br104": "Ga4 2.34"}, "bader_charges_e": {"Ga4": 0.9, "As13": -0.16, "C103": -0.34, "Br104": -0.56, "sum over the atoms from the gas": -1.47}, "moments_muB": {"cell": -1.0, "C103": -0.55, "Br105": -0.13}, "gap_eV": {"r²SCAN+rVV10": 0.0, "HSE06-D3(BJ)": 0.0}, "dipole_e_Å": -0.73, "other_bonds_since_the_reactants": "Ga3–Br106 and Ga8–Br107 formed, and C103–Br107 parted"}]}, "structures": {"about": "Positions in Å of the reacting groups and the atoms that hold them, with the vacuum along +z. The slab is periodic in its plane, so two bonded atoms may be printed a cell apart. The minima and saddles are r²SCAN+rVV10's.", "the path's start": "Ga3 12.58 2.14 17.43; Ga4 9.40 3.97 17.50; Ga8 12.59 -2.15 17.45; As13 10.22 1.71 17.35; As14 6.91 3.99 17.29; As17 10.23 6.23 17.41; Ga25 10.37 1.98 14.90; C103 10.43 2.92 21.30; Br104 8.85 3.73 20.45; Br105 10.31 1.00 21.16; Br106 12.04 3.54 20.36; Br107 10.50 3.47 23.16", "saddle 1": "Ga3 12.56 2.15 17.48; Ga4 9.37 3.95 17.73; Ga8 12.60 -2.15 17.45; As13 10.22 1.70 17.33; As14 6.90 3.99 17.29; As17 10.23 6.20 17.42; Ga25 10.37 1.99 14.91; C103 10.65 2.52 21.26; Br104 9.02 3.83 20.30; Br105 10.21 0.69 20.92; Br106 12.33 3.04 20.41; Br107 10.63 2.96 23.12", "saddle 2": "Ga3 12.69 2.12 17.77; Ga4 9.32 4.00 18.04; Ga8 12.61 -2.08 17.91; As13 10.31 1.84 17.38; As14 6.92 3.99 17.28; As17 10.21 6.21 17.38; Ga25 10.37 1.97 14.95; C103 11.21 0.25 19.63; Br104 9.13 4.08 20.38; Br105 9.73 0.19 20.81; Br106 12.50 1.78 20.32; Br107 12.61 -1.86 20.34", "the path's end": "Ga3 12.91 2.22 17.63; Ga4 9.25 4.28 18.09; Ga8 12.63 -2.11 18.00; As13 10.47 2.18 17.42; As14 6.92 4.06 17.29; As17 10.27 6.36 17.36; Ga25 10.31 1.88 14.87; C103 10.53 1.11 19.07; Br104 9.11 4.33 20.42; Br105 9.12 0.55 20.16; Br106 12.03 1.71 20.15; Br107 12.63 -2.11 20.35"}, "notes_on_the_results": {"doubts": ["By the path's end, Ga8–Br107 formed, and C103–Br107 parted too. The equation doesn't show that, and the energies include it.", "In intermediate 1 and the path's end the total moment doesn't fit the number of electrons, since levels are partly filled. That is no true spin state of one reacting site."]}, "run_times": ["relaxations with the learned potential PET-MAD and D3(BJ) (102 atoms): 23 s on 8 vCPUs (AMD EPYC).", "search for the step's paths with the learned potential PET-MAD and D3(BJ) (107 atoms): 8,121 s on 16 vCPUs (AMD EPYC).", "r²SCAN+rVV10 relaxation in our DFT code, with the learned potential PET-MAD choosing the steps, 5 runs (102 to 107 atoms): 148 to 579 s each on 16 vCPUs (AMD EPYC, Intel Xeon, Intel Xeon 6975P-C).", "r²SCAN+rVV10 single point in our DFT code, with a search for lower electronic states, 11 runs (102 to 107 atoms): 306 to 2,531 s each on 16 vCPUs (AMD EPYC, Intel Xeon).", "r²SCAN+rVV10 relaxation of a molecule in our DFT code, with the learned potential PET-MAD choosing the steps (5 atoms): 15 s on 8 vCPUs (AMD EPYC).", "r²SCAN+rVV10 single point of a molecule in our DFT code, with a search for lower electronic states (5 atoms): 13 s on 8 vCPUs (AMD EPYC).", "r²SCAN+rVV10 search for saddles and their ends in our DFT code, with the learned potential PET-MAD choosing the steps (107 atoms): 4,939 s on 16 vCPUs (Intel Xeon).", "r²SCAN+rVV10 search for saddles and their ends in our DFT code, with the learned potential PET-MAD choosing the steps (107 atoms): 12,636 s on 32 vCPUs (Intel Xeon).", "r²SCAN+rVV10 single point in our DFT code, with a search for lower electronic states, 6 runs (107 atoms): 309 to 754 s each on 32 vCPUs (AMD EPYC, Intel Xeon).", "rev-vdW-DF2 single point of a molecule in our DFT code, with a search for lower electronic states (5 atoms): 54 s on 8 vCPUs (Intel Xeon).", "RPBE single point of a molecule in our DFT code, with a search for lower electronic states (5 atoms): 26 s on 8 vCPUs (Intel Xeon).", "HSE06-D3(BJ) single point of a molecule in our DFT code, with a search for lower electronic states (5 atoms): 25 s on 8 vCPUs (AMD EPYC 9755).", "rev-vdW-DF2 single point in our DFT code, with a search for lower electronic states, 2 runs (102 to 107 atoms): 258 to 386 s each on 16 vCPUs (AMD EPYC, Intel Xeon).", "RPBE single point in our DFT code, with a search for lower electronic states, 2 runs (102 to 107 atoms): 230 to 469 s each on 16 vCPUs (AMD EPYC 9755, Intel Xeon).", "HSE06-D3(BJ) single point in our DFT code, with a search for lower electronic states (102 atoms): 1,688 s on 32 vCPUs (AMD EPYC 9755).", "rev-vdW-DF2 single points on 5 structures in our DFT code, with a search for lower electronic states (107 atoms): 3,484 s on 32 vCPUs (Intel Xeon).", "RPBE single points on 5 structures in our DFT code, with a search for lower electronic states (107 atoms): 1,603 s on 32 vCPUs (AMD EPYC).", "HSE06-D3(BJ) single points on 5 structures in our DFT code, with a search for lower electronic states (107 atoms): 374 s on one H100.", "r²SCAN+rVV10 force constants by finite differences in our DFT code, 4 runs (102 to 107 atoms): 2,352 to 5,609 s each on 16 vCPUs (AMD EPYC 9755, Intel Xeon, Intel Xeon 6975P-C).", "r²SCAN+rVV10 force constants by finite differences in our DFT code, 2 runs (107 atoms): 2,140 to 8,471 s each on 32 vCPUs (AMD EPYC, Intel Xeon).", "r²SCAN+rVV10 force constants by finite differences in our DFT code (5 atoms): 112 s on 8 vCPUs (AMD EPYC 9755).", "search for the lowest product with the learned potential PET-MAD and D3(BJ) (107 atoms): 328 s on 16 vCPUs (AMD EPYC).", "HSE06-D3(BJ) single point in our DFT code, with a search for lower electronic states (107 atoms): 38 s on one H100.", "ωB97M-V single point in our DFT code, with a search for lower electronic states (107 atoms): 128 s on one H100."]}